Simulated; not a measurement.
{"material": "amorphous SiO₂/largely crystalline HfO₂ with an oxide layer of 50% La and 50% Lu, at 10.9×10¹⁴ cations/cm²", "family": "thinner and thicker dipole layers between amorphous silica and largely crystalline hafnia", "design": {"dopant": "La", "codopant": "Lu", "share": 50, "cations": 12}, "added_cations_1e14_per_cm2": {"La": 5.44, "Lu": 5.44}, "method": "Learned potentials made this structure. NEP89 quenched the two films, and PET-MAD relaxed them, and then, with every mass set to 25 u, melted the middle of the stack at 5000 K, held it at 3200 K for 4.5 ps, cooled it to 1400 K in 9 ps and then to 100 K, and relaxed it. r²SCAN at 500 eV (PAW, Γ point, dipole correction) then relaxed it for up to 12 steps, towards 0.12 eV/Å. Atoms tagged 0 stayed where the potentials put them, and those tagged 2 moved as one body. The undoped stacks' and crystalline oxides' values were calculated beforehand in the DFT code, with the same PAW files. A threshold shift is the vacuum step of a blank, which is the same stack with a layer of HfO₂, less this stack's. The blank's layer has as many cations as this one. What HSE06 adds to the blank is taken from a blank with eight. No cell was tested for whether bonds still join the silica to the hafnia.", "check_against_measurements": "At this dose the method failed its check. With La, Al and Y, mean shifts from the blank were 0.37 V off, where predicting no shift gives 0.29, though the three came out in the measured order. From the stack with no layer, which wasn't the check's zero, they were 0.20 V off. The measured values were interpolated or scaled from other doses, and the other elements and quantities are unchecked at this one. Measured with La alone, in other stacks: −55 mV for each 10¹⁴/cm² (Suarez-Segovia et al., IEEE Electron Device Letters), and −0.35 V from a cap of unknown dose (Sato et al., VLSI Symposium 2008). No measured shift was compared for Lu.", "limits": "There is no silicon channel, gate metal or fixed charge, and the layer was put at the interface by hand. The potentials have no explicit long-range electrostatics. PET-MAD's energies favour large dipoles more than r²SCAN's do, so it probably exaggerates differences between layers. The slab's free faces can set its gap. The melt's height is fixed by an assumed volume for each oxide, which the added thickness mostly repeats.", "note": "This is one small glass. Its step scatters from glass to glass by 0.6 to 1.2 V, depending on the layer, so only the mean of many is a prediction. A state's shares are as the DFT code divides it among the atoms, and another division would give other shares.", "zero_of_the_shifts": "The blank only adds HfO₂ to HfO₂, which should shift nothing, yet its vacuum step lies 0.41 ± 0.05 V from that of the stack with no layer, for an unknown cause. So the zero of these shifts is unsure by about that much, and those from the blank were mostly more negative than the measured ones.", "threshold_shift_of_all_cells_V": {"mean": -0.626, "standard_error": 0.07, "cells": 127, "mean_from_the_stack_with_no_layer": -0.213}, "r2SCAN": {"vacuum_step_hafnia_less_silica_eV": -0.514, "slab_gap_eV": 4.018, "highest_filled_state_shares": {"O": 0.94, "Si": 0.0, "Hf": 0.04, "Lu": 0.01, "La": 0.0}, "lowest_empty_state_shares": {"O": 0.05, "Si": 0.0, "Hf": 0.0, "Lu": 0.0, "La": 0.95}, "threshold_shift_V": -1.402, "largest_force_left_eV_per_angstrom": 0.21, "dopants": {"La": {"effective_coordination_number": 5.89, "oxygen_bond_angstrom": 2.486, "share_of_its_oxygens_on_Si": 0.5, "share_of_its_oxygens_on_Hf": 0.57}, "Lu": {"effective_coordination_number": 5.54, "oxygen_bond_angstrom": 2.234, "share_of_its_oxygens_on_Si": 0.43, "share_of_its_oxygens_on_Hf": 0.57}}, "Si_O_Si_bridges": 39, "oxygens_on_one_Si": 18, "O_O_bonds": 0}, "structure_from_the_learned_potentials": {"cell_angstrom": [10.5, 10.5, 31.0], "elements": "O Si Si Si O O O Si O O O Si Si O Si O Si Si Si O Si O O Si O O O Si Si O O O O O Si O O Si O O Si O O O O Si O O Si O O O O Si O Si O O O Si Si O O Si O O O O O O O O O O O O O O O Hf O O O Hf O O O Hf O O Hf O Hf O O O O Hf O O O Hf O O Hf O O Hf Hf Hf O O O Hf O Hf O O O O O Hf Hf Hf Hf O O O Hf Hf O O Hf O O O Hf Hf Hf O Hf O O O O O Lu O La Lu O O O O O La Lu O La O O O Lu La O O O O La O La Lu Lu O", "tags": "001111000001101110010001101001100011101001111100110101001111100011011110122121111112121212212111211222211221211221212212121221111222122211212221111111111111111111111111111111", "positions_angstrom": [[3.377, 3.662, 6.059], [4.443, 4.417, 7.043], [6.867, 6.253, 9.249], [3.994, 2.399, 11.88], [6.622, 5.665, 12.978], [9.039, 6.831, 12.73], [4.053, 10.207, 8.508], [3.452, 9.07, 7.505], [10.32, 10.194, 5.872], [0.429, 7.787, 7.156], [9.6, 4.135, 7.37], [3.945, 8.886, 12.415], [4.851, 10.463, 9.959], [0.727, 4.237, 5.415], [2.111, 6.81, 11.064], [4.384, 1.311, 10.722], [7.842, 6.021, 12.025], [1.226, 7.245, 8.504], [0.24, 4.218, 8.489], [1.307, 5.829, 12.006], [5.361, 7.169, 6.987], [0.87, 9.965, 8.327], [9.397, 2.346, 5.382], [7.718, 0.325, 13.66], [0.729, 1.141, 10.304], [4.699, 8.564, 6.601], [8.116, 2.123, 10.66], [9.644, 3.925, 5.784], [10.428, 0.563, 9.002], [4.607, 4.558, 15.651], [9.083, 10.41, 9.678], [4.219, 6.012, 6.92], [7.773, 5.666, 8.015], [6.551, 6.678, 5.995], [0.988, 1.596, 11.851], [4.148, 3.851, 11.207], [10.113, 3.72, 9.856], [0.819, 9.331, 6.827], [4.726, 2.537, 13.292], [2.749, 7.837, 8.342], [1.814, 3.294, 6.262], [7.722, 6.732, 10.534], [0.736, 0.547, 13.058], [3.437, 10.271, 13.09], [8.58, 4.516, 11.819], [1.319, 7.493, 15.592], [6.019, 4.172, 6.65], [0.948, 5.666, 8.6], [7.822, 0.506, 10.534], [6.466, 0.183, 9.726], [9.992, 1.498, 7.749], [4.921, 6.956, 17.682], [1.41, 1.772, 5.851], [4.308, 4.804, 9.967], [2.364, 9.515, 6.376], [7.235, 5.285, 6.505], [4.725, 7.958, 13.441], [2.383, 2.286, 12.058], [0.978, 7.601, 10.087], [9.192, 3.242, 11.079], [9.033, 4.212, 16.346], [4.112, 3.984, 8.568], [5.928, 7.349, 8.515], [10.37, 1.303, 6.168], [5.88, 5.175, 9.909], [10.299, 2.725, 12.187], [1.483, 3.366, 7.86], [7.861, 10.367, 12.039], [4.68, 9.218, 10.98], [9.041, 4.21, 14.708], [3.326, 6.082, 10.248], [8.346, 4.826, 5.389], [2.288, 3.693, 17.357], [3.361, 5.327, 23.801], [10.36, 0.076, 23.798], [8.506, 3.971, 21.551], [6.86, 7.854, 23.61], [6.694, 6.781, 19.948], [0.172, 6.731, 14.772], [3.42, 6.326, 21.242], [5.358, 6.637, 22.047], [3.59, 8.255, 20.644], [3.923, 2.493, 19.433], [10.361, 3.853, 25.186], [0.834, 0.7, 15.953], [8.609, 2.559, 25.558], [1.582, 3.784, 20.934], [1.61, 1.19, 24.08], [3.668, 9.337, 15.921], [5.109, 7.812, 25.566], [3.361, 3.852, 25.183], [1.758, 1.322, 21.929], [5.112, 1.189, 24.08], [8.739, 8.945, 21.476], [0.929, 9.17, 21.122], [1.248, 3.531, 14.484], [3.359, 2.6, 23.597], [3.301, 2.818, 21.35], [4.573, 4.432, 21.292], [1.614, 4.999, 25.617], [3.36, 0.074, 23.795], [8.61, 6.445, 24.098], [1.61, 2.559, 25.551], [4.938, 9.783, 18.309], [10.337, 7.564, 21.4], [8.611, 10.256, 25.614], [10.361, 5.329, 23.805], [6.933, 8.018, 21.55], [10.359, 9.109, 25.193], [2.95, 3.447, 15.522], [1.592, 6.514, 22.018], [5.11, 2.558, 25.552], [10.353, 2.604, 23.599], [6.318, 8.273, 18.441], [5.111, 4.998, 25.616], [8.485, 10.451, 20.16], [10.351, 7.856, 23.612], [8.608, 7.813, 25.572], [9.445, 2.606, 16.652], [6.859, 2.602, 23.598], [10.1, 3.112, 19.381], [8.61, 1.192, 24.083], [5.261, 0.914, 19.51], [5.112, 6.441, 24.094], [6.862, 3.851, 25.186], [6.033, 1.699, 17.656], [2.575, 0.026, 19.352], [8.371, 6.512, 21.968], [2.652, 10.048, 21.247], [3.36, 9.107, 25.19], [6.862, 5.327, 23.802], [1.612, 10.254, 25.611], [10.137, 2.925, 21.44], [5.109, 10.254, 25.612], [1.608, 7.813, 25.564], [8.612, 5.0, 25.618], [6.838, 4.995, 21.192], [2.458, 0.01, 14.8], [6.86, 9.107, 25.192], [9.21, 1.184, 21.636], [1.61, 6.442, 24.094], [6.861, 0.074, 23.798], [3.358, 7.852, 23.609], [6.673, 4.13, 19.452], [8.235, 8.862, 18.635], [9.57, 0.544, 18.547], [0.034, 5.112, 13.467], [8.967, 10.003, 14.373], [2.865, 8.213, 18.329], [4.745, 7.441, 15.458], [2.711, 6.751, 15.889], [2.553, 8.103, 11.95], [2.937, 5.896, 19.346], [7.438, 4.219, 16.735], [0.047, 6.68, 19.714], [6.505, 3.757, 14.272], [0.81, 4.969, 18.881], [3.515, 1.546, 15.728], [1.152, 1.613, 18.161], [1.403, 8.795, 14.564], [10.01, 5.14, 17.186], [6.332, 0.136, 14.388], [7.925, 2.701, 18.408], [4.76, 4.562, 18.184], [6.404, 9.539, 20.35], [4.442, 0.973, 21.49], [0.81, 8.157, 17.005], [8.106, 1.9, 13.76], [9.316, 9.368, 16.765], [6.558, 8.69, 16.451], [10.376, 8.65, 12.82], [5.382, 0.178, 16.25], [10.101, 2.005, 14.651], [7.138, 1.426, 19.963]]}, "structure_after_r2SCAN": {"cell_angstrom": [10.5, 10.5, 31.0], "elements": "O Si Si Si O O O Si O O O Si Si O Si O Si Si Si O Si O O Si O O O Si Si O O O O O Si O O Si O O Si O O O O Si O O Si O O O O Si O Si O O O Si Si O O Si O O O O O O O O O O O O O O O Hf O O O Hf O O O Hf O O Hf O Hf O O O O Hf O O O Hf O O Hf O O Hf Hf Hf O O O Hf O Hf O O O O O Hf Hf Hf Hf O O O Hf Hf O O Hf O O O Hf Hf Hf O Hf O O O O O Lu O La Lu O O O O O La Lu O La O O O Lu La O O O O La O La Lu Lu O", "tags": "001111000001101110010001101001100011101001111100110101001111100011011110122121111112121212212111211222211221211221212212121221111222122211212221111111111111111111111111111111", "positions_angstrom": [[3.377, 3.662, 6.059], [4.443, 4.417, 7.043], [6.883, 6.267, 9.257], [3.969, 2.362, 11.844], [6.722, 5.739, 13.185], [9.27, 6.435, 12.55], [4.053, 10.207, 8.508], [3.452, 9.07, 7.505], [10.32, 10.194, 5.872], [0.429, 7.787, 7.156], [9.6, 4.135, 7.37], [4.101, 8.868, 12.252], [4.942, 10.471, 9.888], [0.727, 4.237, 5.415], [2.21, 6.839, 11.033], [4.478, 1.276, 10.735], [7.848, 5.883, 12.042], [1.226, 7.245, 8.504], [0.24, 4.218, 8.489], [1.468, 6.043, 12.18], [5.361, 7.169, 6.987], [0.87, 9.965, 8.327], [9.397, 2.346, 5.382], [7.785, 0.123, 13.436], [0.7, 1.277, 10.181], [4.699, 8.564, 6.601], [8.239, 1.973, 10.484], [9.644, 3.925, 5.784], [10.428, 0.563, 9.002], [4.766, 4.346, 15.413], [9.142, 10.249, 9.589], [4.219, 6.012, 6.92], [7.773, 5.666, 8.015], [6.551, 6.678, 5.995], [0.982, 1.664, 11.719], [4.412, 3.793, 11.247], [10.047, 3.862, 9.874], [0.819, 9.331, 6.827], [4.435, 2.478, 13.38], [2.749, 7.837, 8.342], [1.814, 3.294, 6.262], [7.675, 6.717, 10.597], [0.788, 0.49, 12.783], [3.593, 10.236, 12.966], [8.097, 4.256, 11.67], [1.458, 7.35, 15.317], [6.019, 4.172, 6.65], [0.948, 5.666, 8.6], [7.862, 0.392, 10.367], [6.516, 0.22, 9.504], [9.992, 1.498, 7.749], [5.111, 6.549, 17.309], [1.41, 1.772, 5.851], [4.37, 4.742, 9.98], [2.364, 9.515, 6.376], [7.235, 5.285, 6.505], [4.77, 7.808, 13.212], [2.361, 2.42, 11.734], [0.958, 7.544, 10.097], [9.117, 3.206, 11.015], [9.118, 3.899, 16.152], [4.112, 3.984, 8.568], [5.928, 7.349, 8.515], [10.37, 1.303, 6.168], [5.908, 5.161, 9.857], [10.29, 2.792, 12.113], [1.483, 3.366, 7.86], [7.843, 10.185, 11.823], [4.945, 9.217, 10.893], [9.167, 4.0, 14.511], [3.322, 5.958, 10.242], [8.346, 4.826, 5.389], [2.497, 3.333, 17.1], [3.556, 4.812, 23.475], [10.554, -0.44, 23.472], [8.754, 3.442, 21.27], [7.054, 7.339, 23.285], [6.849, 6.278, 19.608], [0.058, 6.73, 14.808], [3.625, 5.845, 20.965], [5.562, 6.143, 21.735], [3.772, 7.783, 20.397], [4.163, 1.99, 19.14], [10.556, 3.338, 24.861], [0.949, 0.394, 15.648], [8.804, 2.044, 25.232], [1.843, 3.335, 20.608], [1.805, 0.674, 23.755], [3.817, 8.908, 15.698], [5.304, 7.296, 25.241], [3.556, 3.336, 24.858], [1.948, 0.868, 21.604], [5.307, 0.673, 23.755], [8.944, 8.424, 21.155], [1.132, 8.7, 20.931], [1.431, 3.257, 14.325], [3.554, 2.085, 23.272], [3.532, 2.34, 21.038], [4.82, 3.924, 21.0], [1.809, 4.484, 25.292], [3.555, -0.442, 23.469], [8.805, 5.93, 23.772], [1.804, 2.043, 25.226], [5.126, 9.294, 18.068], [10.559, 7.076, 21.066], [8.805, 9.74, 25.289], [10.556, 4.814, 23.48], [7.135, 7.5, 21.224], [10.554, 8.593, 24.868], [3.195, 3.073, 15.222], [1.779, 5.999, 21.706], [5.305, 2.042, 25.227], [10.548, 2.089, 23.274], [6.53, 7.799, 18.131], [5.306, 4.483, 25.291], [8.698, 9.952, 19.867], [10.546, 7.34, 23.286], [8.802, 7.297, 25.247], [9.527, 2.287, 16.384], [7.054, 2.087, 23.272], [10.36, 2.647, 19.077], [8.804, 0.677, 23.758], [5.51, 0.42, 19.257], [5.307, 5.925, 23.769], [7.056, 3.336, 24.86], [6.317, 1.172, 17.407], [2.717, -0.463, 19.067], [8.57, 5.992, 21.62], [2.846, 9.581, 20.958], [3.555, 8.592, 24.864], [7.057, 4.812, 23.477], [1.806, 9.739, 25.286], [10.401, 2.415, 21.133], [5.304, 9.739, 25.287], [1.802, 7.297, 25.239], [8.807, 4.485, 25.293], [7.078, 4.47, 20.918], [2.644, -0.324, 14.701], [7.055, 8.591, 24.867], [9.481, 0.673, 21.289], [1.805, 5.926, 23.769], [7.056, -0.441, 23.472], [3.553, 7.337, 23.284], [6.924, 3.616, 19.187], [8.471, 8.327, 18.372], [9.669, 0.135, 18.207], [0.308, 5.024, 13.598], [9.039, 9.78, 14.099], [3.078, 7.761, 18.073], [4.879, 6.854, 15.085], [2.731, 6.376, 15.426], [2.714, 8.251, 11.611], [3.215, 5.432, 19.065], [7.514, 3.874, 16.481], [0.431, 6.322, 19.338], [6.667, 3.565, 14.103], [1.093, 4.492, 18.584], [3.663, 1.172, 15.691], [1.384, 1.155, 17.842], [1.587, 8.519, 14.15], [10.134, 4.772, 16.993], [6.384, -0.06, 14.129], [8.16, 2.181, 18.166], [5.007, 4.152, 17.956], [6.624, 9.046, 20.051], [4.658, 0.477, 21.219], [1.154, 8.124, 16.72], [8.197, 1.69, 13.539], [9.394, 8.904, 16.453], [6.828, 8.332, 16.18], [10.42, 8.451, 12.544], [5.561, -0.297, 16.031], [10.23, 1.751, 14.427], [7.361, 0.944, 19.751]]}, "run_times": ["melt and quench of 2 cells with the learned potential PET-MAD, 64 runs (174 atoms): 2,757 to 5,370 s each on 4 vCPUs (AMD EPYC, Intel Xeon).", "r²SCAN relaxation, 128 runs (174 atoms): 119 to 1,285 s each on 16 vCPUs (AMD EPYC, Intel Xeon).", "HSE06 single point, 3 runs (174 atoms): 583 to 1,109 s each on 16 vCPUs (AMD EPYC, Intel Xeon)."]}